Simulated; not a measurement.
{"formula": "RhPdGa2", "space_group": "C2/m", "property": "relaxed structure and formation energy", "method": {"name": "r²SCAN", "program": "dft", "known_error": "On alloys and other crystals with few anions or none in our tests, it missed measured formation enthalpies by 0.05 eV per atom and volumes by 1.5% on average. Its competing phases and elements may have used any of our builds. Put on one zero, their energies agreed within 0.13 meV per atom in nine of ten, but about one magnetic run in fifty ended in another state."}, "notes": ["A learned potential took the relaxation's first steps, and DFT finished it. No distortion of lower symmetry was looked for, except any that an order of spins or orbitals brings, so the crystal may be unstable against one.", "The hull is built from a list of measured and predicted phases of these elements, in the same method. Most of those were relaxed by a learned potential and then loosely by DFT, which in a few left the potential's cell as it was.", "In our tests the cohesive energies of 22 transition metals missed by 0.4 eV per atom on average, and a compound carries its elements' errors in proportion.", "The states at the Fermi level are averaged over about 0.1 eV.", "A label such as Ga1 counts that element's sites, in the structure's order.", "The formation energy is relative to fcc Rh, fcc Pd (ferromagnetic in r²SCAN, unlike the real metal; the moments lower that metal by about 10 meV per Pd atom) and α-Ga.", "Our list of phases has no other structure of this formula, so none was compared."], "values": {"formation_energy_eV_per_atom": -0.647, "energy_above_hull_meV_per_atom": 45, "cohesive_energy_eV_per_atom": 4.45, "band_gap_eV": 0.0, "states_at_fermi_level_per_eV_per_atom": 0.34, "unenhanced_sommerfeld_coefficient_mJ_per_K2_per_mol_of_atoms": 0.8, "density_g_per_cm3": 10.27, "volume_Å3_per_atom": 14.1, "magnetic_order": "none", "dimensions_of_bonding": 3, "is_polar": false, "nearest_neighbours_Å": {"Rh–Ga": 2.6, "Pd–Ga": 2.61}, "neighbours": {"Rh": "8 Ga (2 at 2.60, 2 at 2.61 and 4 at 2.62 Å), 4 Rh (3 at 2.99 and 1 at 3.12 Å) and 2 Pd at 3.01 and 3.03 Å", "Pd": "7 Ga (1 at 2.61, 4 at 2.62 and 2 at 2.63 Å), 4 Pd (2 at 2.97 and 2 at 2.99 Å) and 2 Rh at 3.01 and 3.03 Å", "Ga1": "5 Pd (1 at 2.61 and 4 at 2.62 Å), 2 Rh at 2.62 Å and 6 Ga at 2.92 to 3.08 Å", "Ga2": "6 Rh (2 at 2.60, 2 at 2.61 and 2 at 2.62 Å), 2 Pd at 2.63 Å and 6 Ga at 2.94 to 3.08 Å"}, "lowest_mixture_of_other_formulas": [{"formula": "PdGa", "space_group": "P2_13", "share_of_atoms": 0.5, "formation_energy_eV_per_atom": -0.656, "structure_is_from": "the Materials Project"}, {"formula": "RhGa", "space_group": "Pm-3m", "share_of_atoms": 0.5, "formation_energy_eV_per_atom": -0.727, "structure_is_from": "the Materials Project"}], "energy_above_that_mixture_meV_per_atom": 45}, "structure": {"cell": {"a": 17.683, "b": 2.991, "c": 4.295, "beta": 96.74}, "sites": [["Rh", "4i", 0.0618, 0, 0.2903], ["Pd", "4i", 0.1824, 0, 0.8518], ["Ga", "4i", 0.3156, 0, 0.647], ["Ga", "4i", 0.4405, 0, 0.212]], "relaxed_in": "r²SCAN", "before_relaxation": {"source": "a calculated one from the Alexandria database", "space_group": "C2/m", "cell": {"a": 17.63, "b": 3.161, "c": 4.242, "beta": 98.75}, "sites": [["Rh", "4i", 0.0613, 0, 0.2865], ["Pd", "4i", 0.1827, 0, 0.8461], ["Ga", "4i", 0.3168, 0, 0.65], ["Ga", "4i", 0.4401, 0, 0.2143]]}}, "notes_on_the_results": {"notes": ["No lower state came from starting with parallel or opposed spins."]}, "run_times": {"relaxation_and_ground_state": ["The learned potential PET-MAD, first guess at the structure, which DFT may not use (8 atoms): 14 s on 4 vCPUs (AMD EPYC).", "r²SCAN single point, 8 runs (8 atoms): from 10 s (288 k-points, light settings) to 31 s (288 k-points, spin-polarised, light settings) on 4 vCPUs (AMD EPYC), summing to 2.4 min.", "r²SCAN single point, 5 runs: from 14 s (8 atoms, 960 k-points) to 22 s (16 atoms, 144 k-points, spin-polarised, light settings) on 16 vCPUs (AMD EPYC), summing to 85 s.", "r²SCAN relaxation, 2 runs (8 atoms): 21 s (405 k-points, 10 steps) and 23 s (960 k-points, 7 steps) on 16 vCPUs (AMD EPYC).", "r²SCAN single point with band energies (8 atoms, 405 k-points, bands at 540 k-points): 11 s on 16 vCPUs (AMD EPYC).", "Together these used 48 vCPU-minutes."]}}